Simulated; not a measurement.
{"property": "formation energy and charge levels of a defect in a 2D semiconductor or insulator", "host": "monolayer WS₂ (2H) under 2% biaxial tension", "formula": "WS2", "defect": "B on a site of S", "symbol": "B_S", "series": ["Atoms on a site of S, in monolayer WS₂ under 2% biaxial tension, with what is put in changing", "B_S in monolayer WS₂, with the biaxial strain changing"], "method": "Plane-wave PAW DFT in our DFT code, on a free-standing monolayer that repeats only in its plane, with no symmetry and no vibrations. r²SCAN+rVV10 made 66 rough relaxations in a cell of 48 sites at one k-point, from different sites, remade bonds, random moves and net spins, and from the lowest neutral shapes among 120 relaxations in a learned potential. The search had no starts from the learned potential PET-MAD. In 3,051 other cases its starts gave a neutral form over 0.1 eV (4% of a typical gap) below the other first starts' in 1.0%, and such a form of another defect in 2.4%. That test covered only neutral states. r²SCAN+rVV10 relaxed the lowest few at each charge in the main cell of 108 sites at Γ, and HSE06, which has no dispersion here, relaxed the lowest few of those, and each charge's shape at the next. r²SCAN+rVV10 also tried HSE06's lowest. rev-vdW-DF2 relaxed only r²SCAN+rVV10's lowest, or failing that HSE06's. Each of these three functionals has its own lattice, which is strained and held. Forces were brought under 0.025 eV/Å. The charges from −2 to +2 were tried. The screened hybrid is a single point on HSE06's structure. It is r²SCAN with a share of exact exchange that follows the sheet's calculated screening, from 6% at short range to 100% at long range. Spin–orbit coupling is only in the values that name it, which are single points with any moment along the normal. Each listed charge's lowest state in the main cell was tested by our DFT code's search for lower electronic states. A charged cell is corrected to a lone defect by our own form of the dielectric-slab correction (after Komsa and others, Phys. Rev. X 4, 031044), with r²SCAN+rVV10's static polarisabilities and the far atoms' potentials.", "lab_check_and_known_error": "This kind missed its lab check for levels, sites and ionisation energies, and passed it for the type of doping. The levels were measured by tunnelling in Mo and W dichalcogenides on substrates, while these sheets are free, and are themselves uncertain by 0.1 to 0.35 eV. With spin–orbit shifts added, HSE06's one-electron levels missed 21 measured depths by 0.30 eV on average (14% of the gap, against a mark of 10%), mostly by being shallower, and ordered 87% of clearly different pairs rightly. Its charge transition levels missed 12 by 0.29 eV (15%), the screened hybrid's by 0.27 (14%), and both ordered only 55% rightly. HSE06 had the measured type of doping in 24 of 26 cases, and the site, shape or spin in 10 of 14, some of them measured on thicker crystals, and two hosts' ionisation energies missed by 3% on average. Before doubtful measurements were set aside those were 25 of 29, 10 of 15 and, for three hosts, 6%. No formation energy was checked against a measurement. In r²SCAN+rVV10, and mostly in Mo and W dichalcogenides, a cell about twice as large moved formation energies and levels by 0.02 eV on average (under 1% of the mean energy or gap), though a shallow carrier's can move by 0.2. In that functional VASP repeated 49 formation energies to 0.02 eV on average (0.7% of their mean size), and 99 levels to under 0.01 eV (0.3% of the gap). In 59 cases from across this kind, a search with three times the starts found an HSE06 state that was over 0.1 eV lower (4% of a typical gap) at 10 of 195 charges, by up to 0.85 eV, though at none in a Mo or W dichalcogenide.", "definitions": "A defect counts as named while its guests stay near their sites and no other atom leaves its own by most of a bond. Other defects of the same atoms, such as swaps, weren't searched in full. Charge transition levels are thermodynamic, between the lowest shapes and spins found at each charge, and include the weakly screened energy of charging a sheet in vacuum. Of the band gaps, only the screened hybrid's and G₀W₀'s have that energy too, so a level just beyond another method's edge (a negative depth) can be inside a free sheet's gap. The screened hybrid's depths can be a few tenths of an eV too large, as its gap is mostly wider than G₀W₀'s and lacks spin–orbit coupling. A substrate or a dielectric would narrow the gap, and make donors and acceptors shallower. A carrier spreads over the cell if its mean weight on the outer half of the atoms is over 60% of that on all. A charge that is only such a carrier isn't counted, and a method that doesn't hold a charge has no value for its levels. A defect that is positive at mid-gap acts as a donor, and one that is negative as an acceptor, while a neutral one may still be a deep trap. There two charges are given where a level lies within 0.1 eV, and a neutral defect's spread carrier counts as given up. The screening length is 2π times the in-plane polarisability. One-electron levels are Kohn–Sham eigenvalues above that method's valence band, aligned by the far atoms with no charge correction. They're among the ten bands on either side of the last filled one, less those that spread over the cell. Without spin or spin–orbit coupling each holds two electrons. HSE06's solid reservoirs have r²SCAN+rVV10's cells, which are scaled to its own minimum unless they hold layers, chains or molecules. In a limit that is rich in one of the host's elements, the monolayer sets the other's, and no further compound is considered. A method in which the monolayer is unstable against its elements has no such limits. Heights count from the bent sheet, and nearest atoms are in Å from the defect's middle, with z along the normal. Moments are Hirshfeld's. A small v is a vacancy.", "notes": ["At the charge +2, r²SCAN+rVV10 didn't hold a further hole at the defect.", "At the charge -2, r²SCAN+rVV10 didn't hold a further electron at the defect.", "In the screened hybrid the charge +1 is stable over less than 0.15 eV, which is within the method's error."], "host_values": {"lattice_constants_Å": {"HSE06": [3.222], "r²SCAN+rVV10": [3.233], "rev-vdW-DF2": [3.237]}, "bonds_in_HSE06_Å": {"W–S": [2.41]}, "band_gap_eV": {"HSE06": 1.87, "screened hybrid": 2.42, "r²SCAN+rVV10": 1.47, "rev-vdW-DF2": 1.45, "r²SCAN+rVV10 with spin–orbit coupling": 1.43}, "valence_band_from_the_vacuum_eV": {"HSE06": -6.02, "screened hybrid": -6.32, "r²SCAN+rVV10": -5.82, "rev-vdW-DF2": -5.87, "r²SCAN+rVV10 with spin–orbit coupling": -5.79}, "static_screening_length_in_r²SCAN+rVV10_Å": 39.2, "formation_energy_eV_per_formula_unit": {"HSE06": -2.7, "r²SCAN+rVV10": -2.51, "rev-vdW-DF2": -2.45}}, "formation_energy_when_neutral_eV": {"from α-B and α-S": {"HSE06": 4.16, "r²SCAN+rVV10": 4.09, "rev-vdW-DF2": 3.99}, "on the two limits": "They are lower bounds, since a guest's own compounds with the host's elements may form first, which can raise them by several eV.", "W-rich, with B from α-B": {"HSE06": 2.81, "r²SCAN+rVV10": 2.83, "rev-vdW-DF2": 2.77}, "S-rich, with B from α-B": {"HSE06": 4.16, "r²SCAN+rVV10": 4.09, "rev-vdW-DF2": 3.99}}, "charge_with_the_Fermi_level_at_mid_gap": {"HSE06": "-1", "screened hybrid": "-1", "r²SCAN+rVV10": "-1", "rev-vdW-DF2": "-1"}, "charges_stable_within_the_gap": {"HSE06": [0, -1], "screened hybrid": [1, 0, -1]}, "charge_transition_levels": [{"transition": "(+1/0)", "caution": "Some of these results are doubtful; see the notes after them.", "from_the_vacuum_eV": {"HSE06": -6.26, "screened hybrid": -6.26, "r²SCAN+rVV10": -6.19, "rev-vdW-DF2": -6.18, "r²SCAN+rVV10 with spin–orbit coupling": -6.11}, "above_the_valence_band_eV": {"HSE06": -0.24, "screened hybrid": 0.06, "r²SCAN+rVV10": -0.37, "rev-vdW-DF2": -0.32, "r²SCAN+rVV10 with spin–orbit coupling": -0.32}, "below_the_conduction_band_eV": {"HSE06": 2.11, "screened hybrid": 2.36, "r²SCAN+rVV10": 1.84, "rev-vdW-DF2": 1.77, "r²SCAN+rVV10 with spin–orbit coupling": 1.74}, "notes_on_the_results": {"caution": ["At the charge +1 the carrier is lower when spread over the cell in r²SCAN+rVV10, where a higher state that holds it is counted."]}}, {"transition": "(0/-1)", "from_the_vacuum_eV": {"HSE06": -5.32, "screened hybrid": -5.3, "r²SCAN+rVV10": -5.27, "rev-vdW-DF2": -5.31, "r²SCAN+rVV10 with spin–orbit coupling": -5.22}, "above_the_valence_band_eV": {"HSE06": 0.7, "screened hybrid": 1.02, "r²SCAN+rVV10": 0.55, "rev-vdW-DF2": 0.56, "r²SCAN+rVV10 with spin–orbit coupling": 0.57}, "below_the_conduction_band_eV": {"HSE06": 1.17, "screened hybrid": 1.4, "r²SCAN+rVV10": 0.92, "rev-vdW-DF2": 0.89, "r²SCAN+rVV10 with spin–orbit coupling": 0.86}}], "agreement_of_the_methods": "HSE06, r²SCAN+rVV10 and rev-vdW-DF2 agree on the sign of the formation energy from the elements, and span 0.17 eV, or 4% of the largest. HSE06, screened hybrid, r²SCAN+rVV10 and rev-vdW-DF2 agree on its charge at mid-gap. From the vacuum, the 4 functionals' (+1/0) levels span 0.08 eV, or 4% of HSE06's gap. From the vacuum, the 4 functionals' (0/-1) levels span 0.05 eV, or 3% of HSE06's gap.", "states": [{"charge": 1, "method": "HSE06", "net_spin_μB": 0, "structure": "One B lies 0.79 Å inwards and 0.20 Å sideways from a site of S, with 3 W at 2.08 (×2) and 2.26 Å and 1 S at 2.23 Å.", "Bader_charges_e": ["B -0.40"], "one_electron_levels_in_the_gap_eV": {"HSE06": ["0.40: empty, 61% on W, 29% on S, 10% on B"], "r²SCAN+rVV10 with spin–orbit coupling": ["0.15 (×2): empty"]}, "charge_correction_eV": 0.75, "nearest_atoms": ["B 0.00 0.00 0.73", "W 0.25 -1.89 -0.07", "W -1.51 1.18 -0.06", "S 0.17 0.11 -1.49", "W 1.84 1.08 -0.03", "S -1.41 -2.68 1.51", "S -3.03 0.14 1.51", "S 3.36 0.09 1.51", "S 1.75 2.89 1.51", "S 1.81 -2.71 1.52", "S -1.45 2.94 1.53", "W -3.06 -1.76 0.00"]}, {"charge": 0, "method": "HSE06", "net_spin_μB": 1, "structure": "One B lies 0.70 Å inwards and 0.10 Å sideways from a site of S, with 3 W at 2.09, 2.11 and 2.20 Å.", "largest_moments_μB": ["W 0.34", "W 0.16", "W 0.10", "B 0.08", "W 0.06"], "Bader_charges_e": ["B -0.40"], "one_electron_levels_in_the_gap_eV": {"HSE06": ["0.61: down, empty, 61% on W, 27% on S, 12% on B"], "r²SCAN+rVV10 with spin–orbit coupling": ["0.28: empty"]}, "nearest_atoms": ["B 0.00 0.00 0.80", "W 0.12 -1.90 -0.08", "W -1.59 1.08 -0.07", "W 1.74 1.03 -0.06", "S 0.08 0.06 -1.54", "S -1.51 -2.72 1.50", "S 3.27 0.05 1.50", "S -3.11 0.07 1.50", "S 1.67 2.84 1.50", "S 1.70 -2.74 1.51", "S -1.53 2.86 1.51", "W -3.15 -1.81 -0.02"]}, {"charge": -1, "method": "HSE06", "net_spin_μB": 0, "structure": "One B lies 0.65 Å inwards from a site of S, with 3 W at 2.13 Å.", "Bader_charges_e": ["B -0.39"], "one_electron_levels_in_the_gap_eV": {"HSE06": ["0.11 (×2): filled, 64% on W, 28% on S, 8% on B"], "r²SCAN+rVV10 with spin–orbit coupling": ["0.06 (×2): filled", "0.23 (×2): filled"]}, "charge_correction_eV": 0.74, "nearest_atoms": ["B 0.00 0.00 0.85", "W 0.00 -1.92 -0.09", "W 1.66 0.96 -0.09", "W -1.66 0.96 -0.09", "S 0.00 0.00 -1.58", "S -3.19 0.00 1.49", "S -1.60 2.77 1.50", "S 1.59 -2.76 1.49", "S -1.60 -2.76 1.49", "S 3.19 0.00 1.49", "S 1.59 2.77 1.49"]}], "run_times": ["r²SCAN+rVV10 single point in our DFT code (48 atoms): 14 s on 4 vCPUs (AMD EPYC).", "r²SCAN+rVV10 rough relaxations of the search, up to eight in turn, in our DFT code, 15 runs (48 atoms): 78 to 1,221 s each on 4 vCPUs (AMD EPYC 9755).", "relaxations with a learned potential, and not DFT (48 atoms): 7 s on one shared H100.", "r²SCAN+rVV10 single point in our DFT code, 5 runs (108 atoms): 24 to 106 s each on 16 vCPUs (AMD EPYC, AMD EPYC 9755, Intel Xeon 6975P-C).", "r²SCAN+rVV10 relaxation in our DFT code, 9 runs (108 atoms): 82 to 382 s each on 16 vCPUs (AMD EPYC 9755, Intel Xeon 6975P-C).", "HSE06 single point in our DFT code (108 atoms): 12 s on one H200.", "HSE06 relaxation in our DFT code, 4 runs (108 atoms): 11 to 18 s each on one H100.", "HSE06 search for a lower electronic state in our DFT code, 3 runs (108 atoms): 35 to 64 s each on one H100.", "r²SCAN+rVV10 search for a lower electronic state in our DFT code, 3 runs (108 atoms): 334 to 722 s each on 16 vCPUs (AMD EPYC 9755, Intel Xeon 6975P-C).", "screened hybrid single point in our DFT code (108 atoms): 218 s on 32 vCPUs (AMD EPYC).", "screened hybrid single point with a search for a lower electronic state in our DFT code, 3 runs (108 atoms): 33 to 75 s each on one H100.", "rev-vdW-DF2 single point in our DFT code (108 atoms): 20 s on 16 vCPUs (AMD EPYC).", "rev-vdW-DF2 relaxation with a search for a lower electronic state in our DFT code, 3 runs (108 atoms): 94 to 258 s each on 16 vCPUs (AMD EPYC 9755).", "r²SCAN+rVV10 spin–orbit single point in our DFT code (108 atoms): 127 s on 32 vCPUs (Intel Xeon).", "r²SCAN+rVV10 spin–orbit single point with a search for a lower electronic state in our DFT code, 3 runs (108 atoms): 17 to 39 s each on one H100."]}